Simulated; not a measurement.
{"property": "binding energies and charge levels of a defect pair", "host": "germanium", "formula": "Ge", "space_group": "Fd-3m", "defect": "Ga on a site of Ge next to a vacancy of Ge", "symbol": "Ga_Ge–v_Ge", "method": "The defects' values and the gaps are calculated by DFT, and not measured. The main ones are the hybrid HSE06's, with r²SCAN's beside them where those were obtained. The program is the DFT code, a plane-wave PAW code, at 420 eV, with one mean-value k-point in each supercell. In every functional the cell is held at r²SCAN's lattice, and the host's sites and the distances between them are r²SCAN's. At each charge r²SCAN relaxed many starts in the small cell (sites, bonds made or broken, spins and random moves), and the best of those in the main cell. HSE06 then relaxed the best few at the charges that might be stable, with further starts where a carrier might settle on one atom. In the main cell the lowest states' energies add r²SCAN's change from that k-point to a 2×2×2 mesh. Charged cells have Kumagai and Oba's correction (Phys. Rev. B 89, 195205), by our own code, with the static permittivity. Band edges are the perfect crystal's in the same functional, a hybrid's from a coarse mesh plus r²SCAN's change to a fine one, and they aren't shifted to the measured gap. As a check of the size, r²SCAN's lowest structures were relaxed again in the large cell. There is no spin–orbit coupling, dispersion term or vibrational energy. Each run's spin is collinear and fixed. Open shells with no net spin were tried only on dangling bonds in a covalent crystal, or where some moments had turned over by themselves. Holes on separate anions were mostly tried only with parallel spins, so their net spin is undecided.", "known_error": "Against 60 measured levels of pairs, most of them in Si and none a deep one in an oxide, this method's HSE06 missed by 0.09 eV on average and by at most 0.42, so close levels or spins may be in the wrong order, and 14 of the 60 came out metastable or at or beyond a band's edge. Against 18 measured binding energies HSE06 missed by 0.21 eV on average and by at most 0.74, nearly always binding too strongly. Other functionals' values weren't checked against measurements. Levels in wide-gap oxides and nitrides are probably less sure, since they move with the share of exact exchange. The large cell moved about 95% of r²SCAN's levels and bindings by 0.09 eV or less, though it tends to move a layered host's further. Searching 61 defects again, with three times the random moves, found a lower state in HSE06 for 5 of them, by 0.2 to 0.5 eV, and at 7 of 183 stable charges.", "definitions": "The two parts are nearest neighbours of their kinds of site, and an interstitial lies beside its partner or on an atom beside it. A binding energy is the separate parts' energy less the pair's, so it's positive where they attract. At a fixed charge the parts share it in the cheapest way that their counted states allow, which may leave a hole (h⁺) or an electron (e⁻) to the crystal. At a given Fermi level each has its own stable charge, and electrons come and go at that level. A neutral defect is the lowest of its neutral state and its charged ones with their carriers given to the crystal, at the band's edge or self-trapped. Each charge has the lowest sites, shape and spin that were found for it, so a level may join states on unlike sites. Levels are thermodynamic. Stable charges, structures and unlabelled values are HSE06's. A level at or just beyond an edge is of a localised state, and may lie inside the real gap, above all where HSE06's is too narrow. Another functional's values are for the same charges, from its own valence band, and may lie outside its own gap. They're left out where no such state was obtained in it, or its lowest isn't counted. A state isn't counted if a carrier has over 30% of its weight spread on the far half of the atoms, so shallow, hydrogen-like levels are missing, and such a donor or acceptor shows as charged across the gap. Nor is one in which the host breaks down at an extreme charge, by joining its anions with more holes than the parts bring or by further atoms leaving their sites, though most that have a milder charge's shape do count, as do most pairs with v_O at +2. Such states weren't searched in full. A state's energy is its cell's less the perfect cell's, with its electrons exchanged at the valence band's top and no reservoir for its atoms. Its nearest atoms are in Å from its middle. An atom's moment is the spin in its share of the cell, which can be a neighbour's dangling bond's. A small v is a vacancy.", "notes_with_values_in_HSE06_unless_they_name_another_method": ["Some of these results are doubtful; see the notes after them."], "band_gap_eV": {"HSE06": 0.75, "r2SCAN": 0.35}, "binding_energies": {"at_fixed_charge": [{"reaction": "Ga_Ge(-1) + v_Ge(0) + h⁺ → Ga_Ge–v_Ge(0)", "binding_eV": {"HSE06": 0.71}}, {"reaction": "Ga_Ge(-1) + v_Ge(0) → Ga_Ge–v_Ge(-1)", "binding_eV": {"HSE06": 0.57, "r2SCAN": 0.34, "r2SCAN_in_the_large_cell": 0.36}}, {"reaction": "Ga_Ge(-1) + v_Ge(-1) → Ga_Ge–v_Ge(-2)", "binding_eV": {"HSE06": 0.37, "r2SCAN": 0.19, "r2SCAN_in_the_large_cell": 0.23}}, {"reaction": "Ga_Ge(-1) + v_Ge(-2) → Ga_Ge–v_Ge(-3)", "binding_eV": {"HSE06": 0.12, "r2SCAN": -0.02, "r2SCAN_in_the_large_cell": 0.08}}], "by_fermi_level_in_HSE06": [{"fermi_level": "the valence band's top", "reaction": "Ga_Ge(-1) + v_Ge(0) → Ga_Ge–v_Ge(0) + e⁻", "binding_eV": {"HSE06": 0.71}}, {"fermi_level": "mid-gap", "reaction": "Ga_Ge(-1) + v_Ge(-2) → Ga_Ge–v_Ge(-2) + e⁻", "binding_eV": {"HSE06": 0.33}}, {"fermi_level": "the conduction band's bottom", "reaction": "Ga_Ge(-1) + v_Ge(-4) → Ga_Ge–v_Ge(-3) + 2 e⁻", "binding_eV": {"HSE06": -0.08}}], "between_neutral_defects_in_HSE06": {"binding_eV": {"HSE06": 0.71}, "with_their_carriers_in_the_crystal": ["Ga_Ge(-1)"]}, "further_apart_in_r2SCAN": {"charge": -1, "about": "Some pairings beyond nearest neighbours, on the nearest pair's kinds of site, each relaxed once at its spin, with no search. A negative energy means that it's bound more strongly.", "pairings": [{"sites_apart_Å": 4.01, "energy_above_the_nearest_pair_eV": {"r2SCAN": 0.35}}, {"sites_apart_Å": 4.71, "energy_above_the_nearest_pair_eV": {"r2SCAN": 0.45}}, {"sites_apart_Å": 5.68, "energy_above_the_nearest_pair_eV": {"r2SCAN": 0.42}}]}}, "stable_charges_in_HSE06": [0, -1, -2, -3], "charge_transition_levels": [{"transition": "(0/-1)", "above_valence_band_eV": {"HSE06": 0.15}, "below_conduction_band_in_HSE06_eV": 0.6}, {"transition": "(-1/-2)", "above_valence_band_eV": {"HSE06": 0.37, "r2SCAN": 0.26, "r2SCAN_in_the_large_cell": 0.24}, "below_conduction_band_in_HSE06_eV": 0.38}, {"transition": "(-2/-3)", "above_valence_band_eV": {"HSE06": 0.58, "r2SCAN": 0.45, "r2SCAN_in_the_large_cell": 0.39}, "below_conduction_band_in_HSE06_eV": 0.17}], "parts_alone": {"Ga_Ge": {"stable_charges_in_HSE06": [-1], "charge_transition_levels": []}, "v_Ge": {"stable_charges_in_HSE06": [0, -1, -2, -3, -4], "charge_transition_levels": [{"transition": "(0/-1)", "above_valence_band_eV": {"HSE06": 0.17, "r2SCAN": 0.11, "r2SCAN_in_the_large_cell": 0.1}, "below_conduction_band_in_HSE06_eV": 0.58}, {"transition": "(-1/-2)", "above_valence_band_eV": {"HSE06": 0.33, "r2SCAN": 0.24, "r2SCAN_in_the_large_cell": 0.24}, "below_conduction_band_in_HSE06_eV": 0.42}, {"transition": "(-2/-3)", "above_valence_band_eV": {"HSE06": 0.58, "r2SCAN": 0.46, "r2SCAN_in_the_large_cell": 0.39}, "below_conduction_band_in_HSE06_eV": 0.17}, {"transition": "(-3/-4)", "above_valence_band_eV": {"HSE06": 0.71, "r2SCAN": 0.59, "r2SCAN_in_the_large_cell": 0.55}, "below_conduction_band_in_HSE06_eV": 0.04}], "levels_at_or_just_beyond_an_edge_in_HSE06": [{"transition": "(+1/0)", "above_valence_band_eV": {"HSE06": -0.02, "r2SCAN": -0.18, "r2SCAN_in_the_large_cell": -0.07}, "below_conduction_band_in_HSE06_eV": 0.77}]}}, "states": [{"method": "HSE06, with r²SCAN's change to the finer mesh in its energy", "charge": 1, "stable_for_fermi_levels_eV": null, "net_spin_μB": 0, "structure": "One Ga lies on a 4-fold site of Ge, with 3 Ge at 2.43 Å. A 4-fold site of Ge is empty, 2.71 Å from the Ga.", "energy_eV": {"HSE06": 4811.214}, "of_which_Kumagai_Oba_correction_eV": -0.04}, {"method": "HSE06, with r²SCAN's change to the finer mesh in its energy", "charge": 0, "stable_for_fermi_levels_eV": [0.0, 0.15], "net_spin_μB": 1, "structure": "One Ga lies on a 4-fold site of Ge, with 3 Ge at 2.43 to 2.44 Å. A 4-fold site of Ge is empty, 2.64 Å from the Ga. Its largest moments, in μB, are 0.39 on Ge.", "energy_eV": {"HSE06": 4811.122}, "of_which_Kumagai_Oba_correction_eV": 0, "nearest_atoms": ["Ga -0.76 0.76 0.76", "Ge 1.95 -2.03 0.44", "Ge -0.45 -2.04 -1.96", "Ge 2.07 0.56 -2.07", "Ge -2.07 -0.82 2.07", "Ge 0.82 2.07 2.06", "Ge -2.06 2.07 -0.82"]}, {"method": "HSE06, with r²SCAN's change to the finer mesh in its energy", "charge": -1, "stable_for_fermi_levels_eV": [0.15, 0.37], "net_spin_μB": 0, "structure": "One Ga lies on a 4-fold site of Ge, with 3 Ge at 2.43 to 2.44 Å. A 4-fold site of Ge is empty, 2.61 Å from the Ga.", "energy_eV": {"HSE06": 4811.27}, "of_which_Kumagai_Oba_correction_eV": 0.147, "nearest_atoms": ["Ga -0.75 0.76 0.75", "Ge 1.89 0.44 -1.89", "Ge 1.86 -2.07 0.42", "Ge -0.42 -2.07 -1.88", "Ge -2.06 -0.82 2.07", "Ge 0.82 2.08 2.06", "Ge -2.06 2.08 -0.82"], "next_state_found": {"method": "HSE06, with r²SCAN's change to the finer mesh in its energy", "higher_by_eV": {"HSE06": 0.02}, "net_spin_μB": 2, "structure": "One Ga lies on a 4-fold site of Ge, with 3 Ge at 2.44 Å. A 4-fold site of Ge is empty, 2.60 Å from the Ga. Its largest moments, in μB, are 0.29 on Ge, 0.26 on Ge and 0.25 on Ge."}}, {"method": "HSE06, with r²SCAN's change to the finer mesh in its energy", "charge": -2, "stable_for_fermi_levels_eV": [0.37, 0.58], "net_spin_μB": 1, "structure": "One Ga lies on a 4-fold site of Ge, with 3 Ge at 2.44 Å. A 4-fold site of Ge is empty, 2.55 Å from the Ga. Its largest moments, in μB, are 0.17 on Ge and 0.17 on Ge.", "energy_eV": {"HSE06": 4811.636}, "of_which_Kumagai_Oba_correction_eV": 0.404, "nearest_atoms": ["Ga 0.74 0.74 0.74", "Ge -1.87 -1.87 0.44", "Ge -1.88 0.48 -1.94", "Ge 0.47 -1.88 -1.94", "Ge 2.08 2.08 -0.80", "Ge 2.06 -0.81 2.08", "Ge -0.81 2.06 2.08"], "next_state_found": {"method": "HSE06, with r²SCAN's change to the finer mesh in its energy", "higher_by_eV": {"HSE06": 0.13}, "net_spin_μB": 1, "structure": "One Ga lies between the sites, with 6 Ge at 2.72 to 2.81 Å. A 4-fold site of Ge is empty, 1.17 Å from the Ga. A 4-fold site of Ge is empty, 1.29 Å from the Ga. The two empty sites are 2.46 Å apart. Its largest moments, in μB, are 0.10 on Ge and 0.10 on Ge."}}, {"method": "HSE06, with r²SCAN's change to the finer mesh in its energy", "charge": -3, "stable_for_fermi_levels_eV": [0.58, 0.75], "net_spin_μB": 0, "structure": "One Ga lies on a 4-fold site of Ge, with 3 Ge at 2.44 to 2.45 Å. A 4-fold site of Ge is empty, 2.49 Å from the Ga.", "energy_eV": {"HSE06": 4812.215}, "of_which_Kumagai_Oba_correction_eV": 0.777, "nearest_atoms": ["Ga -0.72 -0.72 -0.71", "Ge 1.84 1.84 -0.43", "Ge -0.49 1.87 1.80", "Ge 1.87 -0.49 1.80", "Ge -2.09 -2.09 0.79", "Ge 0.81 -2.07 -2.07", "Ge -2.07 0.81 -2.07"], "next_state_found": {"method": "HSE06, with r²SCAN's change to the finer mesh in its energy", "higher_by_eV": {"HSE06": 0.06}, "net_spin_μB": 0, "structure": "One Ga lies between the sites, with 6 Ge at 2.68 to 2.84 Å. A 4-fold site of Ge is empty, 1.06 Å from the Ga. A 4-fold site of Ge is empty, 1.39 Å from the Ga. The two empty sites are 2.46 Å apart."}}], "search": {"charges_tried": [-5, -4, -3, -2, -1, 0, 1, 2, 3], "r2SCAN_relaxations_in_the_small_cell": 456, "r2SCAN_relaxations_in_the_main_cell": 64, "HSE06_relaxations": 12}, "host_crystal": {"lattice": "relaxed in r²SCAN", "primitive_cell_Å": ["0.0000 2.8377 -2.8377", "-2.8373 -2.8377 0.0000", "0.0000 2.8377 2.8377"], "atoms_Å": ["Ge -2.1280 0.7094 -2.1283", "Ge -0.7093 2.1283 2.1283"], "static_permittivity_in_r2SCAN_xx_yy_zz": [17.6, 17.6, 17.6], "supercells": {"small": {"atoms": 64, "nearest_image_Å": 11.3}, "main": {"atoms": 216, "nearest_image_Å": 17.0, "matrix": [[3, 6, 3], [3, 0, 3], [3, 0, -3]], "k_point": [0.23, -0.23, -0.25]}, "large": {"atoms": 440, "nearest_image_Å": 23.7}}}, "notes_on_the_results": {"notes_with_values_in_HSE06_unless_they_name_another_method": ["Ga_Ge–v_Ge(-1) has another spin within 0.1 eV, so its spin is undecided.", "v_Ge(0) has another spin within 0.1 eV, so its spin is undecided.", "v_Ge(-1) has another spin within 0.1 eV, so its spin is undecided.", "v_Ge(-2) has another spin within 0.1 eV, so its spin is undecided."]}, "run_times": ["search of many r²SCAN relaxations, four at a time, in the small cell, 14 runs (63 to 64 atoms): 505 to 2,724 s each on 16 vCPUs (AMD EPYC).", "r²SCAN relaxation, in the main cell: 79 s on 32 vCPUs (AMD EPYC).", "r²SCAN relaxation, in the main cell, 67 runs: 6 to 20 s each on one H100.", "HSE06 band edges, in the primitive cell (2 atoms): 10 s on 32 vCPUs (AMD EPYC).", "r²SCAN band edges, in the primitive cell, 2 runs (2 atoms): 6 to 20 s each on 32 vCPUs (AMD EPYC).", "HSE06 relaxation, in the main cell, 13 runs: 16 to 53 s each on one H100.", "r²SCAN single point, in the main cell on 2×2×2 k-points: 239 s on 32 vCPUs (AMD EPYC).", "r²SCAN single point, in the main cell on 2×2×2 k-points, 23 runs: 10 to 22 s each on one H100.", "r²SCAN single point, in the main cell, 9 runs: 5 to 8 s each on one H100.", "r²SCAN relaxation, in the large cell, 6 runs: 14 to 61 s each on one H100."]}